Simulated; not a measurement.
{"formula": "Sc2SnS4", "space_group": "Cmcm", "property": "band gap under pressure", "method": {"name": "r²SCAN, from cells of slightly less and more volume with the shape and atoms relaxed, at 0 K", "program": "dft", "known_error": "In our tests of r²SCAN on nine mostly stiff crystals without moments, the gap's dE/d ln V was on average 1.0 eV from the measured one and its dE/dP 7 meV per GPa, though a soft crystal's error per GPa can be many times that."}, "notes": ["The slopes leave out spin–orbit coupling, which can change them."], "structure": {"cell": {"a": 3.758, "b": 12.43, "c": 12.878}, "sites": [["Sc", "8f", 0, 0.361, 0.0625], ["Sn", "4c", 0, 0.0921, 0.25], ["S", "4a", 0, 0, 0], ["S", "4c", 0, 0.4396, 0.25], ["S", "8f", 0, 0.2665, 0.6121]], "relaxed_in": "r²SCAN", "starting_structure": "a calculated one from the Alexandria database"}, "values": {"gap_slope_with_pressure_meV_per_GPa": -75.9, "gap_slope_with_log_volume_eV": 4.74, "least_direct_gap_slope_with_log_volume_eV": 3.91, "hydrostatic_bulk_modulus_GPa": 62.5}, "ground_state": {"method": "r²SCAN", "program": "dft", "energy_above_hull_meV_per_atom": 39, "band_gap_eV": 0.74, "band_gap_with_spin_orbit_eV": 0.74, "magnetic_order": "none"}, "notes_on_the_results": {"notes": ["With 2% less and more volume (steps of 0.02 in ln V), and the shape and atoms relaxed, the pressure changes by +1.33 and −1.17 GPa, which is a bulk modulus of 62.5 GPa. Each 1% of volume changes a by 0.27%, b by 0.34% and c by 0.39%.", "The r²SCAN gap changes by −93 meV when squeezed and by +96 meV when stretched, so dE/d ln V is 4.74 eV and dE/dP is −75.9 meV per GPa.", "The least direct gap changes by −76 meV when squeezed and by +80 meV when stretched, so its dE/d ln V is 3.91 eV and its dE/dP is −62.5 meV per GPa.", "The remaining notes are on the crystal's structure and ground state.", "At its size, the gap in r²SCAN is typically 20 to 40% too narrow, by our tests, and can be under half the real one."]}, "run_times": {"this_property": ["r²SCAN relaxation in a fixed cell, 6 runs (14 atoms, 180 k-points): from 9 s (1 step) to 22 s (6 steps) on 16 vCPUs (AMD EPYC), summing to 98 s.", "r²SCAN single point with band energies, 3 runs (14 atoms, 80 k-points, bands at 31 k-points): 15 to 16 s each on 4 vCPUs (AMD EPYC), summing to 46 s.", "Together these used 29 vCPU-minutes."]}}